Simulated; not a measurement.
{"formula": "BaSrGaGeN", "space_group": "P2_1/m", "property": "band gap", "method": {"name": "HSE06, without phonons or spin–orbit coupling, but for the values that name the coupling", "program": "dft"}, "notes": ["HSE06's band edges were sought on its k-mesh, at points where the ground state's bands lie at or near their edges, and where its own levels pointed to a narrower gap. So a place that symmetry doesn't fix is usually taken from those bands, and is only rough.", "Coordinates of k are in the reciprocal axes of the conventional cell."], "values": {"band_gap_eV": 0.36, "gap_type": "indirect", "valence_top_at": "Γ", "conduction_bottom_at": "near k = (0.5, 0.47, −0.5)", "least_direct_gap_eV": 0.92, "least_direct_gap_at": "near k = (0.06, 0, 0)", "band_gap_with_spin_orbit_eV": 0.36}, "structure": {"cell": {"a": 7.057, "b": 4.111, "c": 9.007, "beta": 108.74}, "sites": [["Ba", "2e", 0.2078, 0.25, 0.4621], ["Sr", "2e", 0.1854, 0.25, 0.881], ["Ga", "2e", 0.5362, 0.25, 0.236], ["Ge", "2e", 0.6692, 0.25, 0.8103], ["N", "2e", 0.8179, 0.25, 0.3172]], "relaxed_in": "r²SCAN+rVV10", "starting_structure": "a calculated one from the Open Quantum Materials Database"}, "ground_state": {"method": "r²SCAN+rVV10", "program": "dft", "energy_above_hull_meV_per_atom": 19, "band_gap_eV": 0.08, "magnetic_order": "none"}, "notes_on_the_results": {"notes": ["Spin–orbit coupling doesn't change the gap in r²SCAN on this structure, and so is taken not to change HSE06's."], "on_the_method": {"known_error": "In our tests on 27 semiconductors to which it gave under 1 eV, HSE06 missed the measured gap by 0.2 eV on average."}}, "run_times": {"this_property": ["HSE06 single point with band energies, 2 runs (10 atoms, 70 k-points): 31 s (bands at 6 k-points) and 32 s (bands at 13 k-points) on 16 vCPUs (AMD EPYC).", "r²SCAN single point, 2 runs (10 atoms): 8 s (36 k-points) and 18 s (144 k-points) on 4 vCPUs (AMD EPYC).", "r²SCAN single point with band energies (10 atoms, 96 k-points, bands at 155 k-points): 13 s on 16 vCPUs (AMD EPYC).", "r²SCAN single point with band energies, 2 runs (10 atoms, 96 k-points): 20 s (bands at 19 k-points) and 26 s (bands at 36 k-points) on 4 vCPUs (AMD EPYC).", "r²SCAN+SOC single point with band energies (10 atoms, 60 k-points, with a search for the band edges over many further k-points): 13 s on 16 vCPUs (AMD EPYC).", "Together these used 29 vCPU-minutes.", "Of these, the runs added for a study of the band edges with spin–orbit coupling (methods run: r²SCAN, r²SCAN+SOC) used 12 vCPU-minutes.", "A calculation may also rest on runs that weren't added for it."]}}